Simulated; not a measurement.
{"molecule": "RuF3", "what": "How ruthenium trifluoride ionises, takes up an electron and breaks into ions, in the gas", "formula": "F3Ru", "about": "Each species is calculated as one molecule in vacuum, in its lowest form found. Molecules are chosen to fill series, and some have never been made.", "series": ["The ions of MF3, in the gas", "The ions of RuF2X, in the gas", "The ions of RuX3, in the gas", "The ions of RuH₃₋ₙFₙ, in the gas", "The ions of RuMe₃₋ₙFₙ, in the gas", "The ions of RuFₙ, in the gas", "The ions of RuF₃₋ₙClₙ, in the gas", "The ions of RuF₃₋ₙ(NH2)ₙ, in the gas", "The ions of RuF₃₋ₙ(OH)ₙ, in the gas", "Ions by the loss of F from MF3, in the gas", "Ions by the loss of F from RuF2X, in the gas", "Ions by the loss of X from RuF2X, in the gas", "Ions by the loss of X from RuX3, in the gas", "Ions by the loss of F from RuH₃₋ₙFₙ, in the gas", "Ions by the loss of F from RuFₙ, in the gas", "Ions by the loss of F from RuF₃₋ₙClₙ, in the gas"], "method": {"program": "PySCF 2.15.1, with density fitting. Our own code converges most of its orbitals, by direct minimisation, moves the atoms, and does some of its sums in a faster order.", "structures": "Relaxed in ωB97X-D3(BJ) and def2-TZVP (def2-SVP on C and H past 12 atoms), with core potentials beyond Kr, and with diffuse s and p functions for an anion. Differences of its forces gave the harmonic vibrations. Hirshfeld's charges and spins rest on spherical, spin-restricted Hartree–Fock atoms in their ground configurations, with fractional fillings.", "search": "A neutral's shapes, conformers and spins were searched with the learned potential OrbMol-v2, and then with DFT. Each ion was relaxed in its likely spins, first in def2-SVP, from the neutral's structure, from forms that the potential proposed and, with up to 8 atoms, from stretched and bent ones. It's the lowest form that any start reached, even if its bonds changed. Other isomers weren't searched for, and may lie lower.", "energies": "Differences of single points on those structures, with all electrons and scalar relativity (X2C), in x2c-TZVPPall with diffuse s, p and d functions (on H, x2c-TZVPall with a diffuse s). Each electronic state is the lowest found in ωB97X-D3(BJ), and the other methods start from it. Open shells are unrestricted, and so is a singlet where that was found to lower it. The main method is ωB97M-V, whose VV10 term is added after convergence, and B2GP-PLYP is a double hybrid. Each species has the spin that is lowest in ωB97M-V, unless all three other functionals put another lower. PBE0, and r²SCAN more so, tend to spread a hole or an extra electron too widely, which makes such ions too stable. An anion counts only if it holds its electron, in ωB97M-V and at its own structure, since the energy of one that doesn't depends on the basis.", "CCSD(T)": "On BHandHLYP's determinant of the same state, in x2c-QZVPPall with diffuse s to f functions (on H, x2c-TZVPPall with diffuse s and p). The empty orbitals are cut to the natural ones with fillings over about 10⁻⁴, and MP2 adds the rest. The valence is correlated, with the outer core of groups 1 to 12 and the filled d shell of groups 13 and 14. It isn't extrapolated to a complete basis.", "shared_terms": "Every method's value includes the same spin–orbit shift, from two-component X2C with Boettger's screening, in a split-valence basis, with 30% exact and 70% non-collinear Slater exchange, whose spin part is scaled where a transition metal's spin would otherwise change. In tests that scaling itself lowered a state by up to 0.14 eV (2% of an ionisation energy), and which states had it isn't recorded. The shift can also miss much of a degenerate level's lowering, which matters most in small radicals of heavy metals. Adiabatic values and thresholds are for 0 K, with the same unscaled zero-point energies. Vertical ones have none. An affinity is positive where the anion lies below the neutral.", "neutrals_whose_search_was_refined_in_PBE0-D3(BJ)_in_dft": ["RuF3", "RuF2"]}, "checks_against_measurements": ["On 24 measured vertical ionisation energies of transition metals' compounds (d⁰ and d¹⁰ halides and oxides, metallocenes and two carbonyls), ωB97M-V is off by a mean of 0.22 eV (2.3%), which passes the limit of 5% that was set beforehand, as do its trends. It had no case like this one, so this counts as unchecked.", "On 23 measured adiabatic ionisation energies of transition metals' compounds (small oxides, carbonyls, Cp compounds and three monofluorides), ωB97M-V is off by a mean of 0.22 eV (2.9%), which passes the limit of 5% that was set beforehand, as do its trends. It had no case like this one, so this counts as unchecked.", "On 36 measured adiabatic electron affinities of transition metals' compounds (mostly oxides and carbonyls, with only two halides), ωB97M-V is off by a mean of 0.20 eV (9.8%), which passes the limit of 12% that was set beforehand, as do its trends. It had no case like this one, so this counts as unchecked.", "On 14 measured vertical detachment energies (two thirds of them of metal halides' closed-shell anions), ωB97M-V is off by a mean of 0.13 eV (2.7%), but that is too few to judge. It gave no value for 1 more. Its mean signed error is -2.0%, and its largest is 0.22 eV. Its differences between related molecules are 17% off, and 5 of the 5 that are clearly not zero have the right sign. The other methods' mean errors are PBE0-D3(BJ) 11.1% on 14, r²SCAN-D4 15.0% on 14, B2GP-PLYP-D3(BJ) 5.4% on 14, CCSD(T) 1.2% on 14.", "On 16 measured thresholds of dissociative ionisation (of halomethanes, three hydrides and three carbonyls), ωB97M-V is off by a mean of 0.25 eV (2.1%), which passes the limit of 3% that was set beforehand, as do its trends. It had no case like this one, so this counts as unchecked.", "Vertical affinities and the other thresholds have no check of their own."], "check_of_the_search": "120 of these molecules, of up to 25 atoms, were drawn at random and calculated again from other starts, with twice the search. Of 63 main-group ones, 59 kept their ionisation energies and adiabatic affinity within 0.05 eV (about 0.5% of an ionisation energy), and in 1 a value changed by over 0.2 eV or only one search found the ion. Of 57 with a transition metal, 54 kept their ionisation energies and adiabatic affinity within 0.05 eV (about 0.5% of an ionisation energy), and in none a value changed by over 0.2 eV or only one search found the ion.", "check_in_a_second_code": "Psi4 1.11 repeated ωB97M-V's single points for 56 small molecules drawn at random, from its own first guess and with no search for the electronic state. Of 99 adiabatic ionisation energies and affinities, 88 agree within 0.02 eV (about 0.2% of an ionisation energy, or 1% of an affinity), and 9 differ by over 0.1 eV. In 8 of those Psi4's total energies are the higher, as they would be if it stopped in a higher state. The median difference is 0.3 meV. ", "doubts": ["Some of these results are doubtful; see the notes after them."], "ionisation": {"vertical_ionisation_energy": {"eV": {"ωB97M-V": 11.12, "PBE0-D3(BJ)": 10.87, "r²SCAN-D4": 10.43, "B2GP-PLYP-D3(BJ)": 10.84, "CCSD(T)": 10.9}, "agreement": "They agree on its sign, and span 0.69 eV (6% of ωB97M-V's).", "of_which_eV": {"spin–orbit": 0.03}}, "adiabatic_ionisation_energy": {"eV": {"ωB97M-V": 10.71, "PBE0-D3(BJ)": 10.6, "r²SCAN-D4": 10.34, "B2GP-PLYP-D3(BJ)": 10.59, "CCSD(T)": 10.69}, "agreement": "They agree on its sign, and span 0.37 eV (3% of ωB97M-V's).", "of_which_eV": {"zero-point": 0.01, "spin–orbit": -0.07}}, "the_ion's_relaxation_from_the_neutral's_structure_in_ωB97M-V_eV": -0.32, "the_orbital_that_is_emptied_in_ωB97M-V": {"percent_on": {"Ru 4d": 78, "F 2p": 21}, "rms_radius_Å": 1.2, "without_that_electron_it_is_a": "quintet"}}, "attachment": {"vertical_electron_affinity": {"eV": {"ωB97M-V": 2.54, "PBE0-D3(BJ)": 2.38, "r²SCAN-D4": 2.31, "B2GP-PLYP-D3(BJ)": 2.48, "CCSD(T)": 2.55}, "agreement": "They agree on its sign, and span 0.24 eV (9% of ωB97M-V's).", "of_which_eV": {"spin–orbit": 0.01}}, "adiabatic_electron_affinity": {"eV": {"ωB97M-V": 2.99, "PBE0-D3(BJ)": 2.79, "r²SCAN-D4": 2.67, "B2GP-PLYP-D3(BJ)": 3.02, "CCSD(T)": 3.11}, "agreement": "They agree on its sign, and span 0.44 eV (15% of ωB97M-V's).", "of_which_eV": {"zero-point": 0.05, "spin–orbit": -0.02}}, "anion's_vertical_detachment_energy": {"eV": {"ωB97M-V": 4.02, "PBE0-D3(BJ)": 3.74, "r²SCAN-D4": 3.5, "B2GP-PLYP-D3(BJ)": 3.92, "CCSD(T)": 3.89}, "agreement": "They agree on its sign, and span 0.52 eV (13% of ωB97M-V's).", "of_which_eV": {"spin–orbit": 0.01}}, "the_ion's_relaxation_from_the_neutral's_structure_in_ωB97M-V_eV": -0.43, "the_extra_electron's_orbital_in_the_relaxed_anion_in_ωB97M-V": {"percent_on": {"Ru 4d": 79, "Ru 5s": 15, "F 2p": 4}, "rms_radius_Å": 1.2, "without_that_electron_it_is_a": "sextet"}}, "breaking": {"a_threshold_is": "The least energy that an electron has to bring, for two parts at rest in their lowest forms. An ion can appear later than that, since no barrier or rate of breaking is calculated, and attachment happens only at the molecule's resonances, which aren't calculated either. A negative threshold means that the step gives out energy. To break a bond into neutrals or an ion pair, an electron usually has to excite the molecule first, which can take several eV more than the energy given. Only the breaks that are listed were calculated, and another, such as one within a ligand or the loss of H2 or HX, may need less.", "breaks": [{"parts": [{"species": "RuF2", "name": "ruthenium difluoride", "spins": {"RuF2": "quintet", "RuF2⁺": "quartet", "RuF2⁻": "quartet"}, "in_ωB97M-V_eV": {"adiabatic ionisation energy": 10.29, "adiabatic electron affinity": 2.02}}, {"species": "F", "name": "fluorine atom", "spins": {"F": "doublet", "F⁺": "triplet", "F⁻": "singlet"}, "in_ωB97M-V_eV": {"adiabatic ionisation energy": 17.43, "adiabatic electron affinity": 3.34}}], "thresholds": [{"bond dissociation energy at 0 K": "RuF3 → RuF2 + F", "eV": {"ωB97M-V": 3.19, "PBE0-D3(BJ)": 3.17, "r²SCAN-D4": 3.48, "B2GP-PLYP-D3(BJ)": 3.11, "CCSD(T)": 3.11}, "agreement": "They agree on its sign, and span 0.37 eV (12% of ωB97M-V's).", "of_which_eV": {"zero-point": -0.06, "spin–orbit": 0.0}}, {"dissociative ionisation": "e⁻ + RuF3 → RuF2⁺ + F + 2 e⁻", "eV": {"ωB97M-V": 13.48, "PBE0-D3(BJ)": 13.48, "r²SCAN-D4": 13.7, "B2GP-PLYP-D3(BJ)": 13.51, "CCSD(T)": 13.6}, "agreement": "They agree on its sign, and span 0.22 eV (2% of ωB97M-V's).", "of_which_eV": {"zero-point": -0.04, "spin–orbit": -0.09}, "dissociation_energy_of_RuF3⁺_into_these_in_ωB97M-V_eV": 2.77}, {"dissociative ionisation": "e⁻ + RuF3 → RuF2 + F⁺ + 2 e⁻", "eV": {"ωB97M-V": 20.62, "PBE0-D3(BJ)": 20.6, "r²SCAN-D4": 21.01, "B2GP-PLYP-D3(BJ)": 20.48, "CCSD(T)": 20.43}, "agreement": "They agree on its sign, and span 0.58 eV (3% of ωB97M-V's).", "of_which_eV": {"zero-point": -0.06, "spin–orbit": 0.0}, "dissociation_energy_of_RuF3⁺_into_these_in_ωB97M-V_eV": 9.91}, {"dissociative attachment": "e⁻ + RuF3 → RuF2⁻ + F", "eV": {"ωB97M-V": 1.18, "PBE0-D3(BJ)": 1.34, "r²SCAN-D4": 1.61, "B2GP-PLYP-D3(BJ)": 1.11, "CCSD(T)": 1.1}, "agreement": "They agree on its sign, and span 0.51 eV (43% of ωB97M-V's).", "of_which_eV": {"zero-point": -0.07, "spin–orbit": -0.01}, "dissociation_energy_of_RuF3⁻_into_these_in_ωB97M-V_eV": 4.17}, {"dissociative attachment": "e⁻ + RuF3 → RuF2 + F⁻", "eV": {"ωB97M-V": -0.14, "PBE0-D3(BJ)": -0.05, "r²SCAN-D4": 0.2, "B2GP-PLYP-D3(BJ)": -0.25, "CCSD(T)": -0.24}, "agreement": "They disagree on its sign, and span 0.45 eV (321% of ωB97M-V's).", "of_which_eV": {"zero-point": -0.06, "spin–orbit": 0.0}, "dissociation_energy_of_RuF3⁻_into_these_in_ωB97M-V_eV": 2.85}, {"ion pair": "e⁻ + RuF3 → RuF2⁺ + F⁻ + e⁻", "eV": {"ωB97M-V": 10.15, "PBE0-D3(BJ)": 10.26, "r²SCAN-D4": 10.41, "B2GP-PLYP-D3(BJ)": 10.15, "CCSD(T)": 10.26}, "agreement": "They agree on its sign, and span 0.26 eV (3% of ωB97M-V's).", "of_which_eV": {"zero-point": -0.04, "spin–orbit": -0.08}}]}], "notes": ["In ωB97M-V the lowest dissociative ionisation here is e⁻ + RuF3 → RuF2⁺ + F + 2 e⁻, at 13.48 eV. It's the lowest in the other methods too.", "In ωB97M-V the lowest dissociative attachment here is e⁻ + RuF3 → RuF2 + F⁻, at -0.14 eV. It's the lowest in the other methods too."]}, "structures": [{"species": "RuF3", "spin": "quartet", "⟨S²⟩_in_ωB97M-V": 3.76, "spins_relaxed": ["doublet", "quartet"], "electronic_energies_of_other_low_spins_over_this_one_eV": {"doublet": {"ωB97M-V": 0.37, "PBE0-D3(BJ)": 0.51, "r²SCAN-D4": 0.55, "B2GP-PLYP-D3(BJ)": 0.46}}, "in_ωB97X-D3(BJ)": {"parts": [{"part": "Ru", "count": 1, "Hirshfeld_charge_e": 0.84, "Hirshfeld_spin": 2.53}, {"part": "F", "count": 1, "distances_Å": {"Ru–F": 1.856}, "Hirshfeld_charge_e": -0.28, "Hirshfeld_spin": 0.08}, {"part": "F", "count": 2, "distances_Å": {"Ru–F": 1.843}, "Hirshfeld_charge_e": -0.28, "Hirshfeld_spin": 0.19}], "angles_degrees": {"F–Ru–F": [99, 162]}, "zero_point_energy_eV": 0.156, "harmonic_wavenumbers_cm⁻¹": "134 157 197 646 685 697", "atoms_Å": "Ru 0.000 0.000 0.000; F 0.377 1.107 -1.442; F 1.614 0.123 0.881; F -1.727 -0.464 -0.447"}}, {"species": "RuF3⁺", "spin": "triplet", "⟨S²⟩_in_ωB97M-V": 2.01, "spins_relaxed": ["singlet", "triplet", "quintet"], "electronic_energies_of_other_low_spins_over_this_one_eV": {"quintet": {"ωB97M-V": 0.12, "PBE0-D3(BJ)": -0.02, "r²SCAN-D4": -0.1, "B2GP-PLYP-D3(BJ)": 0.02}, "singlet": {"ωB97M-V": 0.36, "PBE0-D3(BJ)": 0.34, "r²SCAN-D4": 0.27, "B2GP-PLYP-D3(BJ)": 0.36, "note": "This is a mixture of spins (⟨S²⟩ is 1.00 in ωB97M-V), so the pure singlet's gap may differ much. It's probably about twice as large."}}, "starts_relaxed": {"by the learned potential": 48, "by DFT": 19}, "in_ωB97X-D3(BJ)": {"parts": [{"part": "Ru", "count": 1, "Hirshfeld_charge_e": 1.22, "Hirshfeld_spin": 1.74}, {"part": "F", "count": 1, "distances_Å": {"Ru–F": 1.773}, "Hirshfeld_charge_e": -0.1, "Hirshfeld_spin": -0.01}, {"part": "F", "count": 2, "distances_Å": {"Ru–F": 1.741}, "Hirshfeld_charge_e": -0.06, "Hirshfeld_spin": 0.14}], "angles_degrees": {"F–Ru–F": [114, 133]}, "zero_point_energy_eV": 0.168, "harmonic_wavenumbers_cm⁻¹": "10i 137 195 785 791 801", "atoms_Å": "Ru 0.000 0.000 0.000; F 0.334 1.118 -1.335; F 1.328 -0.187 1.111; F -1.594 -0.699 -0.058"}}, {"species": "RuF3⁻", "spin": "quintet", "⟨S²⟩_in_ωB97M-V": 6.01, "spins_relaxed": ["singlet", "triplet", "quintet"], "electronic_energies_of_other_low_spins_over_this_one_eV": {"triplet": {"ωB97M-V": 0.25, "PBE0-D3(BJ)": 0.25, "r²SCAN-D4": 0.19, "B2GP-PLYP-D3(BJ)": 0.38}}, "starts_relaxed": {"by the learned potential": 36, "by DFT": 18}, "in_ωB97X-D3(BJ)": {"parts": [{"part": "Ru", "count": 1, "Hirshfeld_charge_e": 0.38, "Hirshfeld_spin": 3.44}, {"part": "F", "count": 3, "distances_Å": {"Ru–F": 2.012}, "Hirshfeld_charge_e": -0.46, "Hirshfeld_spin": 0.19}], "angles_degrees": {"F–Ru–F": [119, 120, 121]}, "zero_point_energy_eV": 0.102, "harmonic_wavenumbers_cm⁻¹": "58 61 121 461 464 482", "atoms_Å": "Ru 0.000 0.000 0.000; F 0.529 0.617 -1.841; F 1.409 -0.191 1.423; F -1.926 -0.422 0.394"}}], "notes_on_the_results": {"doubts": ["The methods disagree on the spin of RuF3⁺: the quintet is lower in PBE0-D3(BJ) and r²SCAN-D4, by up to 0.10 eV. The relaxed RuF3⁺ is taken as the triplet in every method.", "In the reference determinant of B2GP-PLYP-D3(BJ), RuF3⁻ at the neutral's structure is a mixture of spins (⟨S²⟩ is 2.23, against 2.00 for a pure triplet), which makes B2GP-PLYP-D3(BJ) less sure."]}, "run_times": ["ωB97X-D3(BJ) relaxations of a neutral species, with its vibrations, and its single points in four functionals and with spin–orbit coupling, and its ions at that structure, its Hartree–Fock orbitals and its dipole in small fields, in PySCF, 3 runs (1 to 4 atoms): 14 to 591 s each on 4 vCPUs (AMD EPYC).", "CCSD(T) in a quadruple-zeta basis, in PySCF, 6 runs (4 atoms): 284 to 734 s each on 16 vCPUs (AMD EPYC, Intel Xeon).", "search over the ions' shapes, conformers and spins, with the learned potential OrbMol-v2, 2 runs (3 to 4 atoms): 19 to 33 s each on 4 vCPUs (AMD EPYC).", "ωB97X-D3(BJ) relaxations of a cation, with its vibrations, and its single points in four functionals and with spin–orbit coupling, in PySCF, 3 runs (1 to 4 atoms): 10 to 644 s each on 4 vCPUs (AMD EPYC).", "ωB97X-D3(BJ) relaxations of an anion, with its vibrations, and its single points in four functionals and with spin–orbit coupling, in PySCF, 3 runs (1 to 4 atoms): 13 to 888 s each on 4 vCPUs (AMD EPYC).", "CCSD(T) in a quadruple-zeta basis, in PySCF, 6 runs (3 atoms): 112 to 243 s each on 8 vCPUs (AMD EPYC, Intel Xeon).", "CCSD(T) in a quadruple-zeta basis, in PySCF, 3 runs (1 atoms): 7 to 8 s each on 4 vCPUs (AMD EPYC)."]}